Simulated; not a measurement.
{"formula": "NaOH", "space_group": "Cmcm", "property": "band gap under pressure", "method": {"name": "r²SCAN+rVV10, from cells of slightly less and more volume with the shape and atoms relaxed, at 0 K", "program": "dft", "known_error": "In our tests of r²SCAN on nine mostly stiff crystals without moments, the gap's dE/d ln V was on average 1.0 eV from the measured one and its dE/dP 7 meV per GPa, though a soft crystal's error per GPa can be many times that."}, "notes": ["Its molecules, chains or layers are only weakly bound to one another, so the modulus, and any slope per GPa, is rough.", "The remaining notes are on the crystal's structure and ground state.", "A real form can lie above another if it is made at high pressure or temperature. DFT can also misrank two forms, as r²SCAN puts rutile above anatase, and hcp Co above bcc.", "The gap in r²SCAN+rVV10 is typically 20 to 30% too narrow, by our tests."], "caution": "Some of these results are doubtful; see the notes after them.", "structure": {"cell": {"a": 3.368, "b": 10.839, "c": 3.357}, "sites": [["Na", "4c", 0, 0.1597, 0.25], ["O", "4c", 0, 0.3697, 0.25], ["H", "4c", 0, 0.4585, 0.25]], "relaxed_in": "r²SCAN+rVV10", "starting_structure": "a calculated one from the Materials Project"}, "values": {"gap_slope_with_pressure_meV_per_GPa": 145, "gap_slope_with_log_volume_eV": -4.26, "least_direct_gap_slope_with_log_volume_eV": -4.26, "hydrostatic_bulk_modulus_GPa": 29.3}, "ground_state": {"method": "r²SCAN+rVV10", "program": "dft", "energy_above_hull_meV_per_atom": 12, "band_gap_eV": 3.72, "magnetic_order": "none"}, "notes_on_the_results": {"notes": ["With 2% less and more volume (steps of 0.02 in ln V), and the shape and atoms relaxed, the pressure changes by +0.63 and −0.55 GPa, which is a bulk modulus of 29.3 GPa. Each 1% of volume changes a by 0.18%, b by 0.65% and c by 0.17%.", "The r²SCAN+rVV10 gap changes by +87 meV when squeezed and by −84 meV when stretched, so dE/d ln V is −4.26 eV and dE/dP is 145.3 meV per GPa.", "The gap stays direct, so the least direct gap has nearly the same slope.", "In this method a strain lowers the structure's energy, so it is mechanically unstable, and these results are for it with its symmetry kept.", "The remaining notes are on the crystal's structure and ground state.", "The crystal lies 12 meV per atom above another structure of this formula, one from the Materials Project in space group Pbcm."]}, "run_times": {"this_property": ["r²SCAN+rVV10 relaxation in a fixed cell, 6 runs (6 atoms, 648 k-points): from 3 s (1 step) to 9 s (4 steps) on 16 vCPUs, summing to 31 s.", "r²SCAN+rVV10 single point with band energies, 3 runs (6 atoms, 189 k-points): from 4 s (bands at 62 k-points) to 4 s (bands at 82 k-points) on 4 vCPUs (Intel Xeon), summing to 12 s.", "Together these used 9.1 vCPU-minutes."]}}